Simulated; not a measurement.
{"formula": "TlPbRhF6", "space_group": "P-31c", "property": "relaxed structure and formation energy", "method": {"name": "r²SCAN", "program": "dft", "known_error": "On oxides and halides in our tests, it missed measured formation enthalpies by 0.07 eV per atom and volumes by 1% on average. Its competing phases and elements may have used any of our builds. Put on one zero, their energies agreed within 0.13 meV per atom in nine of ten, but about one magnetic run in fifty ended in another state."}, "notes": ["A learned potential took the relaxation's first steps, and DFT finished it. No distortion of lower symmetry was looked for, except any that an order of spins or orbitals brings, so the crystal may be unstable against one.", "The values with spin–orbit coupling rest on a further run, with no atom moved. All the others leave it out. In our tests on four compounds of Pb, formation energies lay 0.12 eV per atom below measured enthalpies on average without the coupling, and 0.03 below with it.", "The hull is built from a list of measured and predicted phases of these elements, in the same method. Most of those were relaxed by a learned potential and then loosely by DFT, which in a few left the potential's cell as it was.", "In our tests the cohesive energies of 22 transition metals missed by 0.4 eV per atom on average, and a compound carries its elements' errors in proportion.", "Without spin–orbit coupling, which lowers free atoms of Tl, Pb, Bi and Po, the cohesive energy is too high.", "The formation energy is relative to hcp Tl, fcc Pb, fcc Rh and F₂ molecules.", "Our list of phases has no other structure of this formula, so none was compared.", "In our tests on compounds of Rh, Ir, Pd, Pt or Au with oxygen or a halogen, the gap in r²SCAN was typically 30 to 50% narrower than HSE06's, which may itself be too wide.", "With spin–orbit coupling a gap in r²SCAN is usually too narrow, so it needn't be nearer the real one than the gap without."], "structure": {"cell": {"a": 6.082, "c": 10.639}, "sites": [["Tl", "2b", 0, 0, 0], ["Pb", "2c", "1/3", "2/3", 0.25], ["Rh", "2d", "2/3", "1/3", 0.25], ["F", "12i", 0.0584, 0.3987, 0.6455]], "relaxed_in": "r²SCAN", "before_relaxation": {"source": "a calculated one from the Alexandria database", "space_group": "P-31c", "cell": {"a": 6.184, "c": 10.598}, "sites": [["Tl", "2b", 0, 0, 0], ["Pb", "2c", "1/3", "2/3", 0.25], ["Rh", "2d", "2/3", "1/3", 0.25], ["F", "12i", 0.0562, 0.3982, 0.6446]]}}, "values": {"formation_energy_eV_per_atom": -2.071, "energy_above_hull_meV_per_atom": 59, "cohesive_energy_eV_per_atom": 3.81, "band_gap_eV": 2.29, "gap_is_direct": true, "least_direct_gap_eV": 2.29, "density_g_per_cm3": 6.12, "volume_Å3_per_atom": 18.93, "magnetic_order": "none", "formation_energy_with_spin_orbit_eV_per_atom": -2.01, "band_gap_with_spin_orbit_eV": 2.17, "least_direct_gap_with_spin_orbit_eV": 2.18, "dimensions_of_bonding": 3, "is_polar": false, "nearest_neighbours_Å": {"Rh–F": 1.99, "Pb–F": 2.47, "Tl–F": 2.75}, "neighbours": {"Tl": "6 F at 2.75 Å [TlF₆ octahedron]", "Pb": "6 F at 2.47 Å", "Rh": "6 F at 1.99 Å [RhF₆ octahedron]", "F": "1 Rh at 1.99 Å, 1 Pb at 2.47 Å and 1 Tl at 2.75 Å"}, "shortest_distances_of_other_pairs_Å": {"Pb–Rh": 3.51}, "lowest_mixture_of_other_formulas": [{"formula": "Pb2RhF7", "space_group": "P2_1/c", "share_of_atoms": 0.556, "formation_energy_eV_per_atom": -2.298, "structure_is_from": "the Materials Project"}, {"formula": "Tl3RhF6", "space_group": "C2/m", "share_of_atoms": 0.278, "formation_energy_eV_per_atom": -1.935, "structure_is_by_analogy": true}, {"formula": "TlRhF4", "space_group": "C2/c", "share_of_atoms": 0.167, "formation_energy_eV_per_atom": -1.897, "structure_is_from": "OQMD"}], "energy_above_that_mixture_meV_per_atom": 59}, "notes_on_the_results": {"notes": ["Through its 6 F, Tl shares corners with 6 Pb and 6 Rh. Through its 6 F, Pb shares edges with 3 Rh, and corners with 6 Tl. Through its 6 F, Rh shares edges with 3 Pb, and corners with 6 Tl.", "No moments survive from a start with parallel spins.", "The band gap is direct, at M."]}, "run_times": {"relaxation_and_ground_state": ["The learned potential PET-MAD, first guess at the structure, which DFT may not use (18 atoms): 11 s on 4 vCPUs (AMD EPYC).", "r²SCAN single point, 2 runs (18 atoms, 32 k-points): 11 s (spin-polarised) and 11 s on 4 vCPUs.", "r²SCAN relaxation (18 atoms, 32 k-points, 7 steps): 22 s on 4 vCPUs (Intel Xeon).", "r²SCAN relaxation (18 atoms, 144 k-points, 2 steps): 7 s on 16 vCPUs (Intel Xeon).", "r²SCAN single point with band energies, 2 runs (18 atoms, 48 k-points): 7 s (bands at 38 k-points) and 18 s (bands at 32 k-points) on 16 vCPUs.", "r²SCAN+SOC single point with band energies, 2 runs (18 atoms, 32 k-points): 11 s (bands at 10 k-points) and 15 s (with a search for the band edges over many further k-points) on 16 vCPUs (Intel Xeon).", "Together these used 19 vCPU-minutes."]}}